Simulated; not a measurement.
{"material": "amorphous SiO₂/largely crystalline HfO₂ with an oxide layer of 75% Lu and 25% V", "family": "dipole layers between amorphous silica and largely crystalline hafnia", "design": {"dopant": "Lu", "codopant": "V", "share": 25}, "added_cations_1e14_per_cm2": {"Lu": 5.44, "V": 1.81}, "method": "Learned potentials made this structure. NEP89 quenched the two films, and PET-MAD relaxed them, and then, with every mass set to 25 u, melted the middle of the stack at 5000 K, held it at 3200 K for 4.5 ps, cooled it to 1400 K in 9 ps and then to 100 K, and relaxed it. r²SCAN at 500 eV (PAW, Γ point, dipole correction) then relaxed it for up to 12 steps, towards 0.12 eV/Å. Atoms tagged 0 stayed where the potentials put them, and those tagged 2 moved as one body. The undoped stacks' and crystalline oxides' values were calculated beforehand in the DFT code, with the same PAW files. A threshold shift is the vacuum step of a blank, which is the same stack with a layer of HfO₂, less this stack's.", "check_against_measurements": "This method missed its check: for six elements, differences between mean shifts were 0.32 V off, where 0.25 was allowed and predicting no change gives 0.44. That supports a large change's direction, and not its size. The other quantities are unchecked. No measured shift was compared for Lu. No measured shift was compared for V.", "limits": "There is no silicon channel, gate metal or fixed charge, and the layer was put at the interface by hand. The potentials have no explicit long-range electrostatics. PET-MAD's energies favour large dipoles more than r²SCAN's do, so it probably exaggerates differences between layers. The slab's free faces can set its gap. The melt's height is fixed by an assumed volume for each oxide, which the added thickness mostly repeats.", "note": "This is one small glass. Its step scatters from glass to glass by 0.6 to 1.2 V, depending on the layer, so only the mean of many is a prediction. A state's shares are as the DFT code divides it among the atoms, and another division would give other shares.", "zero_of_the_shifts": "The blank only adds HfO₂ to HfO₂, which should shift nothing, yet its vacuum step lies 0.26 ± 0.05 V from that of the stack with no layer, for an unknown cause. So the zero of these shifts is unsure by about that much, and those from the blank were mostly more negative than the measured ones. This layer's mean shift is negative from the blank and positive from the stack with no layer, so the calculation doesn't show which way it moves a threshold.", "threshold_shift_of_all_cells_V": {"mean": -0.107, "standard_error": 0.081, "cells": 127, "mean_from_the_stack_with_no_layer": 0.166}, "r2SCAN": {"vacuum_step_hafnia_less_silica_eV": -1.959, "slab_gap_eV": 2.045, "highest_filled_state_shares": {"O": 0.91, "Si": 0.04, "Hf": 0.0, "V": 0.0, "Lu": 0.06}, "lowest_empty_state_shares": {"O": 0.27, "Si": 0.0, "Hf": 0.04, "V": 0.69, "Lu": 0.0}, "threshold_shift_V": 0.669, "largest_force_left_eV_per_angstrom": 0.391, "dopants": {"Lu": {"effective_coordination_number": 4.83, "oxygen_bond_angstrom": 2.198, "share_of_its_oxygens_on_Si": 0.43, "share_of_its_oxygens_on_Hf": 0.68}, "V": {"effective_coordination_number": 3.82, "oxygen_bond_angstrom": 1.714, "share_of_its_oxygens_on_Si": 0.12, "share_of_its_oxygens_on_Hf": 0.62}}, "Si_O_Si_bridges": 41, "oxygens_on_one_Si": 14, "O_O_bonds": 0}, "structure_from_the_learned_potentials": {"cell_angstrom": [10.5, 10.5, 29.0], "elements": "O Si O Si O O O Si Si Si Si O O O O O O O Si O O O O O O O O Si Si O O O Si Si Si Si O O O O O Si O Si Si O O Si O O O Si Si Si O O Si O O O O O O O O O O Si Si O O Si O O O Hf Hf O O O O Hf Hf O O Hf O O O Hf Hf O Hf O O O O O O Hf Hf Hf O Hf Hf O O O O O O O O O Hf Hf Hf O O O O Hf Hf O O O Hf O O Hf O Hf Hf O Hf O O O O Hf O O O O O O O O O V Lu V O Lu O O O O O Lu Lu O O Lu O Lu", "tags": "0001110010001000011100110010001011000011000011100001111111001111101111101221112211222212211111211122221112111111111222212222221111212121221222221111111111111111111111", "positions_angstrom": [[5.39, 8.342, 5.636], [2.246, 3.444, 5.72], [2.34, 6.485, 7.704], [3.612, 8.844, 10.821], [9.098, 5.263, 10.482], [9.296, 0.758, 12.33], [1.194, 2.421, 5.003], [0.856, 8.887, 6.219], [7.704, 4.685, 9.892], [4.861, 2.137, 6.335], [2.404, 6.354, 6.075], [0.125, 1.775, 7.328], [9.332, 9.486, 10.378], [1.341, 10.381, 5.781], [5.27, 7.155, 7.952], [6.27, 3.005, 6.347], [5.158, 4.375, 8.195], [3.225, 3.753, 9.918], [2.092, 0.822, 10.714], [2.857, 4.06, 12.74], [3.773, 2.955, 5.428], [7.704, 4.504, 8.23], [1.043, 10.218, 11.262], [2.906, 2.117, 14.551], [3.962, 6.274, 5.706], [1.108, 8.76, 7.816], [2.485, 8.031, 9.932], [6.443, 4.4, 7.199], [5.823, 9.786, 6.25], [7.312, 9.922, 5.661], [7.271, 0.512, 10.032], [1.628, 7.661, 5.48], [2.807, 4.702, 11.23], [6.729, 1.89, 10.714], [0.986, 2.712, 8.308], [5.941, 8.342, 8.807], [6.418, 5.698, 6.207], [5.719, 9.681, 7.879], [3.405, 10.422, 10.397], [9.898, 8.095, 15.559], [4.353, 1.982, 7.886], [0.433, 1.247, 5.824], [5.031, 0.62, 5.776], [8.786, 10.09, 6.214], [0.201, 8.991, 14.425], [5.126, 8.395, 10.207], [1.273, 2.219, 18.402], [1.553, 7.498, 8.718], [9.752, 8.802, 5.951], [9.444, 0.815, 5.362], [1.853, 4.984, 5.385], [2.156, 2.701, 13.287], [0.087, 5.208, 9.922], [6.631, 7.575, 14.819], [10.024, 8.843, 12.94], [2.315, 1.754, 11.984], [10.051, 9.941, 11.729], [5.323, 2.381, 10.148], [0.121, 3.906, 8.955], [8.699, 10.322, 7.829], [7.499, 8.4, 9.152], [3.727, 5.967, 11.261], [6.57, 5.671, 10.386], [0.286, 6.653, 9.216], [1.549, 1.667, 9.439], [2.088, 3.343, 7.319], [1.219, 5.019, 11.037], [8.207, 9.869, 9.304], [4.454, 3.164, 9.033], [7.712, 3.147, 10.526], [6.451, 1.661, 12.354], [5.295, 6.881, 6.35], [7.449, 6.321, 15.373], [7.779, 0.531, 23.993], [7.45, 9.281, 22.18], [4.884, 5.562, 19.894], [7.196, 7.543, 18.716], [0.688, 7.422, 20.201], [10.219, 0.536, 23.942], [4.922, 9.287, 21.984], [8.626, 6.123, 18.195], [2.168, 4.112, 18.514], [1.088, 4.031, 22.469], [2.528, 4.029, 23.995], [4.969, 7.535, 23.942], [8.924, 5.781, 23.569], [8.868, 3.394, 19.09], [7.778, 4.031, 23.997], [2.201, 2.281, 22.181], [10.265, 2.102, 19.914], [4.903, 9.514, 19.764], [1.041, 0.475, 20.343], [9.452, 1.775, 13.98], [2.897, 10.39, 16.639], [2.529, 0.53, 23.995], [4.819, 10.436, 14.848], [6.387, 2.514, 17.99], [8.207, 3.348, 13.731], [7.451, 2.282, 22.182], [3.673, 5.78, 23.57], [3.674, 9.279, 23.569], [6.338, 4.032, 22.47], [0.671, 5.603, 18.066], [9.948, 5.871, 19.792], [9.768, 9.312, 19.822], [2.201, 9.281, 22.18], [3.75, 3.721, 19.754], [3.024, 9.069, 19.313], [10.327, 0.014, 15.001], [0.71, 4.107, 20.285], [3.246, 5.992, 18.77], [6.215, 4.096, 20.364], [5.825, 7.508, 20.332], [8.506, 9.022, 18.107], [5.312, 2.319, 19.771], [1.087, 0.531, 22.47], [8.924, 2.281, 23.57], [10.219, 4.036, 23.939], [10.173, 2.288, 21.985], [8.621, 7.573, 20.225], [7.779, 7.531, 23.994], [1.088, 7.531, 22.467], [8.924, 9.281, 23.569], [2.528, 7.529, 23.993], [10.172, 9.29, 21.983], [10.172, 5.79, 21.984], [2.124, 0.271, 18.486], [0.577, 9.428, 18.213], [8.992, 0.602, 20.005], [8.75, 9.924, 16.304], [2.201, 5.779, 22.18], [3.474, 8.948, 15.248], [6.338, 7.531, 22.469], [8.89, 1.263, 17.347], [6.338, 0.53, 22.468], [5.846, 5.992, 18.162], [7.451, 5.78, 22.183], [10.22, 7.536, 23.94], [2.9, 7.444, 16.5], [3.674, 2.28, 23.571], [4.923, 2.287, 21.986], [4.968, 4.035, 23.942], [4.969, 0.532, 23.941], [4.922, 5.79, 21.985], [7.893, 0.77, 14.918], [8.605, 3.786, 16.443], [5.949, 4.712, 12.993], [5.816, 8.937, 18.186], [1.77, 8.801, 14.317], [6.513, 3.248, 13.486], [9.23, 5.866, 16.269], [8.113, 2.745, 17.666], [0.587, 2.831, 13.725], [5.517, 6.691, 11.842], [3.946, 8.568, 12.361], [6.109, 0.558, 20.387], [4.013, 0.969, 18.947], [7.172, 8.946, 15.545], [6.681, 8.048, 13.259], [6.486, 10.259, 13.689], [1.834, 7.584, 18.306], [5.753, 2.82, 14.91], [5.03, 7.38, 15.166], [4.318, 5.882, 16.665], [3.357, 3.917, 16.919], [4.175, 1.742, 15.995]]}, "structure_after_r2SCAN": {"cell_angstrom": [10.5, 10.5, 29.0], "elements": "O Si O Si O O O Si Si Si Si O O O O O O O Si O O O O O O O O Si Si O O O Si Si Si Si O O O O O Si O Si Si O O Si O O O Si Si Si O O Si O O O O O O O O O O Si Si O O Si O O O Hf Hf O O O O Hf Hf O O Hf O O O Hf Hf O Hf O O O O O O Hf Hf Hf O Hf Hf O O O O O O O O O Hf Hf Hf O O O O Hf Hf O O O Hf O O Hf O Hf Hf O Hf O O O O Hf O O O O O O O O O V Lu V O Lu O O O O O Lu Lu O O Lu O Lu", "tags": "0001110010001000011100110010001011000011000011100001111111001111101111101221112211222212211111211122221112111111111222212222221111212121221222221111111111111111111111", "positions_angstrom": [[5.39, 8.342, 5.636], [2.246, 3.444, 5.72], [2.34, 6.485, 7.704], [3.642, 8.802, 10.813], [9.116, 5.232, 10.507], [9.221, 0.579, 12.441], [1.194, 2.421, 5.003], [0.856, 8.887, 6.219], [7.746, 4.64, 9.873], [4.861, 2.137, 6.335], [2.404, 6.354, 6.075], [0.125, 1.775, 7.328], [9.399, 9.51, 10.289], [1.341, 10.381, 5.781], [5.27, 7.155, 7.952], [6.27, 3.005, 6.347], [5.158, 4.375, 8.195], [3.246, 3.778, 9.919], [2.114, 0.832, 10.664], [2.962, 4.095, 12.765], [3.773, 2.955, 5.428], [7.704, 4.504, 8.23], [1.045, 10.31, 11.304], [3.37, 1.82, 14.169], [3.962, 6.274, 5.706], [1.108, 8.76, 7.816], [2.481, 8.039, 9.944], [6.443, 4.4, 7.199], [5.823, 9.786, 6.25], [7.312, 9.922, 5.661], [7.259, 0.451, 10.011], [1.628, 7.661, 5.48], [2.845, 4.714, 11.237], [6.75, 1.858, 10.631], [0.986, 2.712, 8.308], [5.941, 8.342, 8.807], [6.418, 5.698, 6.207], [5.719, 9.681, 7.879], [3.429, 10.391, 10.48], [10.377, 7.768, 15.268], [4.353, 1.982, 7.886], [0.433, 1.247, 5.824], [5.031, 0.62, 5.776], [8.786, 10.09, 6.214], [0.512, 8.743, 14.098], [5.13, 8.379, 10.198], [1.619, 1.881, 17.712], [1.553, 7.498, 8.718], [9.752, 8.802, 5.951], [9.444, 0.815, 5.362], [1.853, 4.984, 5.385], [2.393, 2.637, 13.232], [0.11, 5.192, 9.949], [7.202, 7.42, 14.248], [10.131, 8.64, 12.72], [2.288, 1.924, 11.792], [10.065, 9.888, 11.682], [5.336, 2.377, 10.127], [0.121, 3.906, 8.955], [8.699, 10.322, 7.829], [7.5, 8.374, 9.148], [3.745, 6.002, 11.265], [6.579, 5.578, 10.366], [0.309, 6.643, 9.253], [1.605, 1.617, 9.351], [2.088, 3.343, 7.319], [1.242, 4.992, 11.072], [8.213, 9.837, 9.276], [4.456, 3.168, 9.024], [7.77, 3.08, 10.434], [6.525, 1.625, 12.265], [5.295, 6.881, 6.35], [8.03, 6.113, 14.634], [8.091, 0.113, 23.3], [7.762, 8.863, 21.487], [5.155, 5.154, 19.199], [7.506, 7.089, 18.063], [1.008, 7.048, 19.454], [10.531, 0.118, 23.249], [5.234, 8.869, 21.29], [8.988, 5.791, 17.443], [2.485, 3.774, 17.837], [1.4, 3.613, 21.775], [2.84, 3.612, 23.302], [5.281, 7.118, 23.249], [9.236, 5.363, 22.875], [9.149, 3.2, 18.52], [8.09, 3.613, 23.304], [2.513, 1.863, 21.488], [10.552, 1.658, 19.184], [5.197, 9.036, 19.05], [1.381, 0.114, 19.643], [9.675, 1.785, 14.035], [3.137, 9.994, 15.936], [2.84, 0.112, 23.302], [5.318, 10.15, 14.471], [6.827, 2.113, 17.43], [8.448, 3.218, 13.333], [7.763, 1.864, 21.488], [3.985, 5.362, 22.876], [3.986, 8.861, 22.875], [6.65, 3.614, 21.777], [1.002, 5.25, 17.306], [10.274, 5.471, 19.089], [10.07, 8.887, 19.243], [2.512, 8.863, 21.487], [4.038, 3.353, 19.111], [3.294, 8.763, 18.58], [10.683, -0.226, 14.687], [1.027, 3.718, 19.59], [3.522, 5.683, 18.146], [6.504, 3.684, 19.681], [6.118, 7.104, 19.646], [8.659, 8.751, 17.742], [5.581, 1.927, 19.118], [1.399, 0.113, 21.776], [9.236, 1.864, 22.877], [10.531, 3.618, 23.246], [10.485, 1.87, 21.291], [8.924, 7.056, 19.598], [8.091, 7.113, 23.301], [1.4, 7.113, 21.774], [9.236, 8.863, 22.876], [2.84, 7.112, 23.3], [10.484, 8.872, 21.29], [10.484, 5.372, 21.29], [2.416, -0.053, 17.728], [0.732, 9.161, 17.499], [9.322, 0.164, 19.602], [9.265, 9.662, 16.085], [2.513, 5.362, 21.487], [3.88, 8.647, 14.48], [6.65, 7.113, 21.776], [9.53, 1.024, 17.231], [6.649, 0.112, 21.775], [6.171, 5.542, 17.484], [7.763, 5.362, 21.489], [10.531, 7.118, 23.246], [3.372, 7.074, 15.751], [3.985, 1.862, 22.877], [5.235, 1.869, 21.293], [5.28, 3.617, 23.248], [5.281, 0.115, 23.248], [5.234, 5.372, 21.292], [8.265, 0.708, 15.055], [9.18, 3.312, 15.808], [6.02, 4.619, 12.925], [6.069, 8.433, 17.473], [2.028, 8.504, 13.824], [6.723, 3.175, 13.321], [9.769, 5.525, 15.571], [8.52, 2.422, 17.135], [0.896, 2.748, 13.91], [5.609, 6.603, 11.845], [4.061, 8.506, 12.358], [6.309, 0.123, 19.678], [4.339, 0.741, 18.004], [7.771, 8.709, 15.088], [7.14, 8.085, 12.75], [7.106, 10.196, 13.44], [2.15, 7.247, 17.478], [6.146, 2.724, 14.81], [5.586, 7.078, 14.457], [4.746, 5.481, 15.877], [3.711, 3.621, 16.309], [4.605, 1.325, 15.66]]}, "run_times": ["melt and quench of 2 cells with the learned potential PET-MAD, 64 runs (166 atoms): 2,154 to 5,784 s each on 4 vCPUs (AMD EPYC, Intel Xeon).", "r²SCAN relaxation, 128 runs (166 atoms): 105 to 1,331 s each on 16 vCPUs (AMD EPYC, Intel Xeon).", "HSE06 single point, 4 runs (166 atoms): 448 to 877 s each on 16 vCPUs (AMD EPYC, Intel Xeon)."]}